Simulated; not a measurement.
{"material": "amorphous SiO₂/largely crystalline HfO₂ with an oxide layer of Sm, at 10.9×10¹⁴ cations/cm²", "family": "thinner and thicker dipole layers between amorphous silica and largely crystalline hafnia", "design": {"dopant": "Sm", "codopant": null, "share": 50, "cations": 12}, "added_cations_1e14_per_cm2": {"Sm": 10.88}, "method": "Learned potentials made this structure. NEP89 quenched the two films, and PET-MAD relaxed them, and then, with every mass set to 25 u, melted the middle of the stack at 5000 K, held it at 3200 K for 4.5 ps, cooled it to 1400 K in 9 ps and then to 100 K, and relaxed it. r²SCAN in our DFT code at 500 eV (PAW, Γ point, dipole correction) then relaxed it for up to 12 steps, towards 0.12 eV/Å. Atoms tagged 0 stayed where the potentials put them, and those tagged 2 moved as one body. The undoped stacks' and crystalline oxides' values were calculated beforehand in our DFT code, with the same PAW files. A threshold shift is the vacuum step of a blank, which is the same stack with a layer of HfO₂, less this stack's. The learned potential is poor for open 4f shells, so it melted Y in place of Sm, and only the DFT relaxation tells the two apart. There Sm is trivalent, with its 4f electrons held in the core, so their levels are left out of the gap. The blank's layer has as many cations as this one. What HSE06 adds to the blank is taken from a blank with eight. No cell was tested for whether bonds still join the silica to the hafnia.", "check_against_measurements": "At this dose the method failed its check. With La, Al and Y, mean shifts from the blank were 0.37 V off, where predicting no shift gives 0.29, though the three came out in the measured order. From the stack with no layer, which wasn't the check's zero, they were 0.20 V off. The measured values were interpolated or scaled from other doses, and the other elements and quantities are unchecked at this one. No measured shift was compared for Sm.", "limits": "There is no silicon channel, gate metal or fixed charge, and the layer was put at the interface by hand. The potentials have no explicit long-range electrostatics. PET-MAD's energies favour large dipoles more than r²SCAN's do, so it probably exaggerates differences between layers. The slab's free faces can set its gap. The melt's height is fixed by an assumed volume for each oxide, which the added thickness mostly repeats.", "note": "This is one small glass. Its step scatters from glass to glass by 0.6 to 1.2 V, depending on the layer, so only the mean of many is a prediction. A state's shares are as our DFT code divides it among the atoms, and another division would give other shares.", "caution": "Some of these results are doubtful; see the notes after them.", "zero_of_the_shifts": "The blank only adds HfO₂ to HfO₂, which should shift nothing, yet its vacuum step lies 0.41 ± 0.05 V from that of the stack with no layer, for an unknown cause. So the zero of these shifts is unsure by about that much, and those from the blank were mostly more negative than the measured ones.", "threshold_shift_of_all_cells_V": {"mean": -0.687, "standard_error": 0.083, "cells": 125, "mean_from_the_stack_with_no_layer": -0.275}, "r2SCAN": {"vacuum_step_hafnia_less_silica_eV": -0.466, "slab_gap_eV": 3.669, "highest_filled_state_shares": {"O": 0.94, "Si": 0.0, "Hf": 0.04, "Sm": 0.02}, "lowest_empty_state_shares": {"O": 0.59, "Si": 0.36, "Hf": 0.0, "Sm": 0.05}, "threshold_shift_V": -1.365, "largest_force_left_eV_per_angstrom": 0.388, "dopants": {"Sm": {"effective_coordination_number": 5.18, "oxygen_bond_angstrom": 2.317, "share_of_its_oxygens_on_Si": 0.47, "share_of_its_oxygens_on_Hf": 0.45}}, "Si_O_Si_bridges": 39, "oxygens_on_one_Si": 17, "O_O_bonds": 0}, "structure_from_the_learned_potentials": {"cell_angstrom": [10.5, 10.5, 31.0], "elements": "O Si O Si O O O Si Si Si Si O O O O O O O Si O O O O O O O O Si Si O O O Si Si Si Si O O O O O Si O Si Si O O Si O O O Si Si Si O O Si O O O O O O O O O O Si Si O O Si O O O Hf Hf O O O O Hf Hf O O Hf O O O Hf Hf O Hf O O O O O O Hf Hf Hf O Hf Hf O O O O O O O O O Hf Hf Hf O O O O Hf Hf O O O Hf O O Hf O Hf Hf O Hf O O O O Hf O O O O O O O Sm O O Sm O O O Sm O Sm Sm Sm Sm O O Sm O Sm O Sm Sm O O O Sm O O", "tags": "000111001000100001110011001000101100001100001110000111111100111110111110122111221122221221111121112222111211111111122221222222111121212122122222111111111111111111111111111111", "positions_angstrom": [[5.39, 8.342, 5.904], [2.246, 3.444, 5.988], [2.34, 6.485, 7.972], [3.742, 7.916, 11.132], [8.785, 4.922, 10.713], [8.53, 2.264, 14.95], [1.194, 2.421, 5.271], [0.856, 8.887, 6.487], [7.362, 4.431, 10.11], [4.861, 2.137, 6.603], [2.404, 6.354, 6.343], [0.125, 1.775, 7.596], [9.883, 9.611, 10.399], [1.341, 10.381, 6.049], [5.27, 7.155, 8.22], [6.27, 3.005, 6.615], [5.158, 4.375, 8.463], [3.953, 3.621, 10.518], [0.461, 4.201, 13.303], [4.626, 8.049, 17.262], [3.773, 2.955, 5.696], [7.704, 4.504, 8.498], [9.333, 4.146, 13.401], [3.78, 6.291, 11.164], [3.962, 6.274, 5.974], [1.108, 8.76, 8.084], [2.446, 8.27, 10.099], [6.443, 4.4, 7.467], [5.823, 9.786, 6.518], [7.312, 9.922, 5.929], [7.629, 0.453, 10.466], [1.628, 7.661, 5.748], [7.596, 7.577, 15.453], [6.748, 1.507, 11.31], [0.986, 2.712, 8.576], [5.941, 8.342, 9.075], [6.418, 5.698, 6.475], [5.719, 9.681, 8.147], [6.432, 2.767, 10.069], [1.097, 2.796, 13.772], [4.353, 1.982, 8.154], [0.433, 1.247, 6.092], [5.031, 0.62, 6.044], [8.786, 10.09, 6.482], [1.288, 1.146, 13.899], [5.107, 8.43, 10.437], [3.403, 8.846, 12.352], [1.553, 7.498, 8.986], [9.752, 8.802, 6.219], [9.444, 0.815, 5.63], [1.853, 4.984, 5.653], [4.562, 4.888, 11.438], [10.415, 5.042, 10.338], [4.614, 7.571, 15.717], [2.13, 0.758, 12.538], [0.9, 5.408, 14.282], [8.032, 3.198, 13.732], [1.776, 8.032, 17.806], [0.121, 3.906, 9.223], [8.699, 10.322, 8.097], [7.528, 8.432, 9.492], [6.158, 5.152, 10.91], [8.585, 6.298, 15.356], [0.435, 6.521, 9.769], [1.556, 1.719, 9.702], [2.088, 3.343, 7.587], [0.694, 4.728, 11.738], [8.482, 9.809, 9.636], [4.816, 3.048, 9.305], [7.637, 2.42, 12.333], [5.422, 0.953, 11.943], [5.295, 6.881, 6.618], [7.932, 9.722, 19.487], [7.769, 0.579, 25.725], [7.441, 9.329, 23.912], [5.001, 5.857, 21.577], [7.251, 9.396, 21.372], [3.612, 7.297, 21.382], [10.21, 0.584, 25.674], [4.912, 9.336, 23.716], [3.781, 6.195, 15.498], [1.782, 1.112, 20.444], [1.078, 4.079, 24.201], [2.518, 4.078, 25.727], [4.959, 7.584, 25.674], [8.914, 5.83, 25.301], [8.958, 4.179, 22.001], [7.769, 4.079, 25.729], [2.191, 2.329, 23.913], [9.338, 2.256, 21.771], [5.609, 1.967, 17.129], [0.08, 0.232, 19.701], [9.025, 0.933, 18.588], [6.116, 0.588, 22.099], [2.519, 0.578, 25.727], [2.356, 0.709, 15.062], [4.505, 0.376, 17.623], [0.878, 0.496, 22.175], [7.441, 2.331, 23.914], [3.663, 5.829, 25.302], [3.664, 9.328, 25.301], [6.328, 4.081, 24.202], [10.337, 7.952, 19.802], [7.194, 4.08, 19.674], [10.315, 9.298, 21.431], [2.191, 9.329, 23.912], [8.207, 2.303, 20.037], [6.142, 7.568, 22.096], [0.497, 2.675, 20.838], [6.22, 4.054, 21.999], [9.794, 2.629, 17.777], [4.434, 3.658, 17.127], [3.54, 0.959, 21.525], [0.731, 5.452, 20.663], [4.997, 2.356, 21.561], [1.078, 0.58, 24.201], [8.915, 2.33, 25.302], [10.21, 4.085, 25.671], [10.164, 2.336, 23.717], [10.401, 5.418, 17.342], [7.769, 7.579, 25.726], [1.079, 7.58, 24.199], [8.914, 9.329, 25.301], [2.518, 7.578, 25.725], [10.163, 9.339, 23.715], [10.162, 5.838, 23.716], [4.013, 9.341, 21.593], [8.692, 8.004, 21.753], [8.755, 0.218, 21.852], [9.575, 6.075, 21.469], [2.191, 5.828, 23.912], [3.87, 4.019, 19.044], [6.328, 7.58, 24.201], [3.77, 4.068, 21.19], [6.328, 0.579, 24.2], [5.498, 5.362, 19.667], [7.441, 5.829, 23.915], [10.21, 7.584, 25.672], [2.434, 2.553, 19.099], [3.664, 2.328, 25.303], [4.913, 2.335, 23.718], [4.959, 4.084, 25.674], [4.96, 0.581, 25.673], [4.912, 5.838, 23.717], [10.414, 0.333, 13.947], [0.844, 7.666, 22.136], [7.106, 3.702, 17.698], [10.06, 7.22, 13.994], [8.253, 8.63, 14.372], [5.232, 1.916, 15.193], [1.367, 10.405, 10.709], [5.423, 2.573, 19.568], [9.878, 10.222, 17.13], [6.071, 7.182, 15.085], [1.751, 6.205, 16.467], [5.404, 9.316, 20.246], [8.787, 0.125, 15.357], [2.815, 9.72, 16.796], [1.899, 7.22, 19.963], [9.92, 8.091, 17.733], [7.693, 8.271, 16.91], [6.984, 4.189, 14.423], [0.599, 4.033, 19.033], [8.521, 5.509, 19.767], [6.141, 9.397, 18.177], [7.296, 0.755, 17.277], [4.07, 0.143, 13.556], [8.808, 4.147, 16.441], [3.992, 8.935, 15.04], [4.408, 4.424, 12.92], [0.526, 7.89, 15.594], [4.916, 4.206, 14.947], [2.462, 5.353, 18.529], [2.371, 9.496, 20.425]]}, "structure_after_r2SCAN": {"cell_angstrom": [10.5, 10.5, 31.0], "elements": "O Si O Si O O O Si Si Si Si O O O O O O O Si O O O O O O O O Si Si O O O Si Si Si Si O O O O O Si O Si Si O O Si O O O Si Si Si O O Si O O O O O O O O O O Si Si O O Si O O O Hf Hf O O O O Hf Hf O O Hf O O O Hf Hf O Hf O O O O O O Hf Hf Hf O Hf Hf O O O O O O O O O Hf Hf Hf O O O O Hf Hf O O O Hf O O Hf O Hf Hf O Hf O O O O Hf O O O O O O O Sm O O Sm O O O Sm O Sm Sm Sm Sm O O Sm O Sm O Sm Sm O O O Sm O O", "tags": "000111001000100001110011001000101100001100001110000111111100111110111110122111221122221221111121112222111211111111122221222222111121212122122222111111111111111111111111111111", "positions_angstrom": [[5.39, 8.342, 5.904], [2.246, 3.444, 5.988], [2.34, 6.485, 7.972], [3.727, 8.002, 11.151], [8.795, 5.065, 10.644], [8.634, 2.217, 14.475], [1.194, 2.421, 5.271], [0.856, 8.887, 6.487], [7.387, 4.425, 10.122], [4.861, 2.137, 6.603], [2.404, 6.354, 6.343], [0.125, 1.775, 7.596], [9.916, 9.466, 10.427], [1.341, 10.381, 6.049], [5.27, 7.155, 8.22], [6.27, 3.005, 6.615], [5.158, 4.375, 8.463], [3.924, 3.674, 10.479], [0.548, 4.427, 13.133], [4.691, 8.087, 17.21], [3.773, 2.955, 5.696], [7.704, 4.504, 8.498], [9.432, 4.34, 13.239], [3.839, 6.371, 11.246], [3.962, 6.274, 5.974], [1.108, 8.76, 8.084], [2.45, 8.218, 10.093], [6.443, 4.4, 7.467], [5.823, 9.786, 6.518], [7.312, 9.922, 5.929], [7.773, 0.475, 10.396], [1.628, 7.661, 5.748], [7.517, 7.858, 14.994], [6.889, 1.569, 11.137], [0.986, 2.712, 8.576], [5.941, 8.342, 9.075], [6.418, 5.698, 6.475], [5.719, 9.681, 8.147], [6.388, 2.73, 9.936], [1.137, 3.075, 13.75], [4.353, 1.982, 8.154], [0.433, 1.247, 6.092], [5.031, 0.62, 6.044], [8.786, 10.09, 6.482], [1.482, 1.472, 13.68], [5.102, 8.475, 10.433], [3.275, 9.041, 12.256], [1.553, 7.498, 8.986], [9.752, 8.802, 6.219], [9.444, 0.815, 5.63], [1.853, 4.984, 5.653], [4.547, 4.914, 11.419], [10.403, 5.106, 10.238], [4.561, 7.851, 15.628], [2.594, 1.298, 12.493], [0.913, 5.742, 13.982], [8.165, 3.302, 13.4], [1.574, 8.326, 17.462], [0.121, 3.906, 9.223], [8.699, 10.322, 8.097], [7.531, 8.421, 9.479], [6.162, 5.116, 10.909], [8.474, 6.561, 14.993], [0.37, 6.576, 9.677], [1.554, 1.736, 9.713], [2.088, 3.343, 7.587], [0.788, 4.824, 11.564], [8.554, 9.751, 9.628], [4.793, 3.059, 9.294], [7.816, 2.732, 11.885], [5.692, 1.031, 11.971], [5.295, 6.881, 6.618], [8.098, 9.884, 19.199], [7.89, 0.954, 25.388], [7.561, 9.704, 23.575], [5.093, 6.262, 21.279], [7.343, 9.746, 21.109], [3.733, 7.714, 21.111], [10.33, 0.959, 25.338], [5.033, 9.711, 23.379], [3.723, 6.526, 15.232], [1.875, 1.455, 20.151], [1.199, 4.454, 23.864], [2.639, 4.453, 25.39], [5.08, 7.959, 25.337], [9.035, 6.205, 24.964], [8.865, 4.599, 21.367], [7.889, 4.454, 25.393], [2.312, 2.704, 23.576], [9.294, 2.643, 21.459], [5.71, 2.292, 17.05], [0.229, 0.507, 19.405], [9.134, 1.183, 18.261], [6.266, 1.019, 21.771], [2.64, 0.954, 25.39], [2.211, 1.02, 15.037], [4.574, 0.708, 17.463], [1.106, 0.717, 21.854], [7.562, 2.706, 23.577], [3.784, 6.204, 24.965], [3.785, 9.703, 24.964], [6.449, 4.456, 23.865], [10.372, 8.178, 19.632], [7.342, 4.52, 19.493], [10.394, 9.667, 21.145], [2.312, 9.704, 23.576], [8.301, 2.643, 19.666], [6.304, 7.874, 21.763], [0.512, 2.935, 20.614], [6.314, 4.417, 21.663], [9.922, 2.824, 17.407], [4.487, 3.96, 16.925], [3.626, 1.337, 21.244], [0.805, 5.765, 20.442], [5.077, 2.728, 21.253], [1.198, 0.955, 23.865], [9.035, 2.705, 24.966], [10.33, 4.46, 25.334], [10.284, 2.712, 23.38], [10.317, 5.757, 17.044], [7.89, 7.954, 25.39], [1.199, 7.955, 23.862], [9.035, 9.704, 24.964], [2.639, 7.953, 25.388], [10.283, 9.714, 23.378], [10.283, 6.213, 23.379], [4.049, 9.756, 21.261], [8.795, 8.392, 21.557], [8.864, 0.615, 21.516], [9.649, 6.538, 21.078], [2.312, 6.203, 23.576], [3.932, 4.414, 18.785], [6.449, 7.955, 23.864], [3.848, 4.453, 20.915], [6.448, 0.954, 23.864], [5.593, 5.73, 19.382], [7.562, 6.204, 23.578], [10.33, 7.96, 25.335], [2.516, 2.903, 18.843], [3.784, 2.704, 24.966], [5.034, 2.71, 23.382], [5.079, 4.459, 25.337], [5.08, 0.956, 25.336], [5.033, 6.213, 23.38], [10.747, 0.506, 13.237], [1.018, 8.085, 21.807], [7.19, 4.052, 17.457], [9.91, 7.422, 13.405], [8.054, 8.816, 13.771], [5.325, 2.208, 15.095], [1.44, 10.478, 11.018], [5.501, 2.937, 19.275], [10.02, 10.421, 16.92], [5.966, 7.397, 14.861], [1.641, 6.609, 16.052], [5.534, 9.692, 20.045], [9.114, 0.078, 14.96], [2.589, 10.21, 16.87], [2.034, 7.527, 19.621], [9.69, 8.139, 17.557], [7.713, 8.764, 16.334], [7.142, 4.28, 14.125], [0.62, 4.328, 18.742], [8.556, 6.081, 19.325], [6.17, 9.659, 17.896], [7.391, 1.083, 17.087], [4.355, 0.601, 13.726], [8.847, 4.338, 16.046], [3.983, 9.283, 15.111], [4.354, 4.405, 12.88], [0.198, 8.311, 15.094], [5.108, 4.646, 14.853], [2.486, 5.671, 18.181], [2.647, 9.926, 19.819]]}, "notes_on_the_results": {"known_limit": "Where our DFT code holds a lanthanide's 4f shell in the core, it uses pslibrary's PAW files with an added f projector. That projector was set by agreement with VASP, so a repeat in VASP isn't wholly independent. "}, "run_times": ["melt and quench of 2 cells with the learned potential PET-MAD, 64 runs (174 atoms): 2,109 to 6,602 s each on 4 vCPUs (AMD EPYC, Intel Xeon).", "r²SCAN relaxation in our DFT code, 126 runs (174 atoms): 210 to 1,578 s each on 16 vCPUs (AMD EPYC, Intel Xeon).", "HSE06 single point in our DFT code, 4 runs (174 atoms): 785 to 1,140 s each on 16 vCPUs (AMD EPYC, Intel Xeon)."]}